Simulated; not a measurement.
{"formula": "RbSn2(PO4)3", "space_group": "R-3", "property": "point defect", "of": {"defect": "Cl on O's site", "site": ["O", "18f", 0.0896, 0.8593, 0.7042]}, "method": {"name": "HSE06 supercell at one k-point, with the atoms held where r²SCAN left them after a search in PBEsol, and corrected for its size", "program": "VASP 6.6.1, with our DFT code for the band gap and the permittivities, and pydefect 0.10.1 for the correction"}, "notes": ["VASP then ran HSE06 on three of the defect's structures and on the perfect cell, with the atoms held. Those are the states that were stable in r²SCAN or might become so, and the hybrid hasn't tested any other charge. The valence-band top is the perfect cell's highest level, moved by r²SCAN's step from its k-point to the true top, and the gap of 5.7 eV is HSE06's by our DFT code. These values leave out spin–orbit coupling, which hardly changes the ground state's gap.", "Only the nearest neighbours are listed, so longer bonds may be left out.", "The remaining notes are on the crystal's structure and ground state.", "The gap in r²SCAN is typically 20 to 30% too narrow, by our tests."], "caution": "Some of these results are doubtful; see the notes after them.", "values": {"host_band_gap_eV": 5.7, "stable_charges": [1, -1], "transition_levels": [{"charges": "+1/-1", "above_valence_band_eV": 4.55, "below_conduction_band_eV": 1.15}]}, "structure": {"cell": {"a": 8.332, "c": 24.115}, "sites": [["Rb", "3a", 0, 0, 0], ["Rb", "3b", 0, 0, 0.5], ["Sn", "6c", 0, 0, 0.1493], ["Sn", "6c", 0, 0, 0.3443], ["P", "18f", 0.0017, 0.2894, 0.2505], ["O", "18f", 0.0299, 0.8265, 0.0955], ["O", "18f", 0.0392, 0.2174, 0.1965], ["O", "18f", 0.0743, 0.8557, 0.3964], ["O", "18f", 0.0896, 0.8593, 0.7042]], "relaxed_in": "r²SCAN", "starting_structure": "a measured one from the Crystallography Open Database"}, "ground_state": {"method": "r²SCAN", "program": "our DFT code", "energy_above_hull_meV_per_atom": 0, "magnetic_order": "none"}, "notes_on_the_results": {"notes": ["Charges from +1 to −1 were calculated, in a supercell of 108 atoms whose images lie 9.4 Å apart. There, at one mean-value k-point, away from Γ, VASP relaxed 13 defect structures with PBEsol, and then, with r²SCAN, the best at each charge that the defect held. A relaxation stops, often at its first step in the second functional, once it is predicted to gain under 4 meV more in the first or 8 meV in the second, and that gain is counted. One that runs out of steps may have up to 50 meV left. The size correction (after Kumagai and Oba) uses a static permittivity of 6.7. Of three sites it is on the one that is lowest at a charge of +1, by 0.07 and 0.24 eV in PBEsol. Its other charges were started only there, and on another site its levels may differ. Of the four sites that O has, only three were calculated.", "As the Fermi level rises through the gap, the defect's charge goes from +1 to −1. (+1/−1) lies 4.55 eV above the valence-band top and 1.15 eV below the conduction-band bottom. It takes more than one electron at once (negative U), and there the charge 0 lies 0.18 eV higher.", "Counting from the valence-band top, the study from r²SCAN's energies, in the same gap, has (+1/−1) at 4.56 eV.", "At a charge of +1, it has 1 P at 2.06 Å and 1 Sn at 2.56 Å, where O had 1 P at 1.54 Å and 1 Sn at 2.04 Å, and lies 0.5 Å off the site. At a charge of −1, it has 1 P at 1.98 Å, where O had 1 P at 1.54 Å and 1 Sn at 2.04 Å (of which 1 Sn is now 2.93 Å away), and lies 0.9 Å off the site, and 2 O atoms have moved 1.0 to 1.2 Å off their sites.", "HSE06 often makes so wide a gap too narrow, by a few tenths of an eV or, in the widest, by over 2 eV, so levels may lie further from one edge or both than is given, and one just inside the true gap may be missed."], "on_the_method": {"known_error": "Twenty donors' levels were 0.13 eV from measured ones on average, but the eight deeper than 0.1 eV were 0.3 off and the worst 1.2."}}, "run_times": {"this_property": ["Our DFT code, r²SCAN single point (36 atoms, 25 k-points): 11 s on 4 vCPUs (AMD EPYC).", "Our DFT code, HSE06 single point (36 atoms, 16 k-points): 59 s on 16 vCPUs (AMD EPYC).", "Our DFT code, r²SCAN single point with band energies (36 atoms, 50 k-points, bands at 4 k-points): 9 s on 16 vCPUs (AMD EPYC).", "Our DFT code, r²SCAN DFPT Γ-point phonons, permittivity and Born charges with their ground state (36 atoms, 25 k-points, further k-points of its own for the field's response): 83 s on 16 vCPUs (AMD EPYC).", "pydefect, finite-size charge corrections, 14 runs: 2 to 3 s each on 4 vCPUs (AMD EPYC), summing to 36 s.", "Its runs, timed or not, include those on the perfect crystal, and the semilocal search for the defect's structures."]}}